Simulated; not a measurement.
{"formula": "NiIn10S10", "space_group": "Pbam", "property": "refractive index and optical absorption", "method": {"name": "r²SCAN by independent particles, moved to HSE06's gap, without excitons, local fields, phonons or spin–orbit coupling", "program": "dft"}, "notes": ["The onsets share the error of HSE06's gap. In our tests on eight compounds of Cr, Fe, Co or Ni without moments, HSE06's gap was always wider than the measured one, by 0.5 to 2.3 eV, about as much as it lay above plain r²SCAN's.", "Coordinates of k are in the reciprocal axes of the conventional cell."], "caution": "Some of these results are doubtful; see the notes after them.", "structure": {"cell": {"a": 11.32, "b": 11.999, "c": 7.346}, "sites": [["Ni", "2a", 0, 0, 0], ["In", "4f", 0, 0.5, 0.2676], ["In", "4g", 0.1596, 0.1491, 0], ["In", "4h", 0.1494, 0.2219, 0.5], ["In", "8i", 0.1197, 0.9103, 0.2433], ["S", "4g", 0.1138, 0.6072, 0], ["S", "4h", 0.0715, 0.7737, 0.5], ["S", "4h", 0.2194, 0.0322, 0.5], ["S", "8i", 0.1702, 0.3241, 0.2166]], "relaxed_in": "r²SCAN", "starting_structure": "a calculated one from the Open Quantum Materials Database"}, "values": {"refractive_index_at_long_wavelengths": 3.34, "electronic_permittivity": 11.1, "refractive_index_at_589_nm": 3.49, "refractive_index_at_589_nm_by_polarisation": {"along a": 3.9, "along b": 3.51, "along c": 3.02}, "birefringence_at_long_wavelengths": 0.849, "birefringence_at_589_nm": 0.878, "abbe_number": null, "onset_of_direct_absorption_at_1_per_μm_eV": 0.36, "onset_above_band_gap_eV": 0.03, "onset_of_direct_absorption_at_10_per_μm_eV": 2.15, "direct_absorption_at_589_nm_per_μm": 7.1, "efficiency_of_an_ideal_solar_cell_0.5_μm_thick_by_direct_absorption_percent": 6.1}, "ground_state": {"method": "r²SCAN", "program": "dft", "energy_above_hull_meV_per_atom": 55, "magnetic_order": "none"}, "notes_on_the_results": {"notes": ["The shift to HSE06's gap, of 0.18 eV, is probably set by d or f levels. It would then be false for the other transitions, and this spectrum far from the real one.", "Every transition is moved up by 0.18 eV, which makes the least direct gap 0.33 eV, as in HSE06. That is also its band gap.", "The transition across r²SCAN's least direct gap, at the zone-boundary point k = (0, 0, 0.5), is weak: its Kane energy 2|p|²/m is 0.72 eV, as a mean over polarisations (0.00 along a, 0.00 along b and 2.2 along c). The first transition at that point whose mean Kane energy is 1 eV or more lies 1.23 eV higher.", "Some polarisation reaches 1 per μm at 0.33 eV, and at 1.05 eV all of them do, a spread of 0.72 eV. By axis, it is first reached at 1.05 eV along a, 0.71 eV along b and 0.33 eV along c.", "Up to 7 eV, the mean ε₂, smoothed by 0.1 eV, has peaks of 3.2 at 1.2 eV, 6.4 at 2.4 eV, 8.1 at 3.0 eV and 10 at 4.7 eV.", "Light of 589 nm lies above the direct gap, so the index there is the real part of a complex one, which we haven't tested and which can change fast with the wavelength. The mean index doesn't rise from 656 nm to 486, where it is 3.28 and 3.11, so it has no Abbe number.", "Sunlight (AM1.5G) offers 68.4 mA/cm² above the band gap of 0.33 eV, of which a film 500 nm thick on a mirror, with no reflection at its front, absorbs 65.4. With only the radiative loss of a perfect absorber with that gap, a film's efficiency would be 6.1%. That is as uncertain as the absorption near the edge.", "The shift exceeds the gap that it corrects, so the strength of the absorption near the edge is uncertain.", "The remaining notes are on the crystal's structure and ground state.", "In r²SCAN, a gap as narrow as this crystal's is often half the real one, or less."], "on_the_method": {"known_error": "In our test on pyrite, in which so large a shift was set by d levels, this method put the edge of absorption over 1 eV too high."}}, "run_times": {"this_property": ["HSE06 single point with band energies, 3 runs (42 atoms, 8 k-points, bands at 4 k-points): 37 to 91 s each on 32 vCPUs, summing to 3.3 min.", "HSE06 single point (42 atoms, 8 k-points): 57 s on 32 vCPUs (Intel Xeon).", "r²SCAN single point with independent-particle optics (42 atoms, 54 k-points, 401 bands, k·p interpolation between the k-points): 3.9 min on 16 vCPUs (Intel Xeon).", "r²SCAN single point with independent-particle optics (42 atoms, 54 k-points, 1 k-point for the optics, 62 empty bands): 34 s on 16 vCPUs (AMD EPYC).", "Together these used 3.5 vCPU-hours."]}}